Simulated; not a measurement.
{"formula": "CoFe(PO4)2", "space_group": "P1", "property": "Bader charges", "method": {"name": "r²SCAN+U (U = 2.3 eV on Co and 2.5 eV on Fe), with Bader's analysis of the density", "program": "our DFT code", "known_error": "In our tests on over 100 crystals, our DFT code's and VASP's mean charges of an element differed by 0.01 e in the median, and by about 0.3 e at most, in perchlorates, where our DFT code's match a calculation with all the electrons."}, "notes": ["Sites are numbered by element in the order of the structure's list, and are given only where an element's atoms differ by 0.05 e or more.", "A Bader charge is not an oxidation state: in a salt it's usually smaller, and in an alloy it also counts how the atoms share the space.", "Our own script averages the atoms' charges, and gives any maximum of the density on a bond between two like atoms of a non-metal or metalloid to those atoms.", "The remaining notes are on the crystal's structure and ground state.", "In our tests on oxides, the gap in r²SCAN with a U missed measured ones by 0.5 eV on average, and was about as often too wide as too narrow.", "r²SCAN+U can choose the wrong magnetic order, or give one to a crystal that really has none.", "With a U, an order of the d orbitals can distort a crystal far more than it really does."], "caution": "The crystal's structure or ground state is in some doubt; see the notes after the results.", "structure": {"cell": {"a": 8.273, "b": 8.296, "c": 8.314, "alpha": 62.08, "beta": 62.14, "gamma": 62.23}, "sites": [["Co", "1a", 0, 0, 0], ["Co", "1a", 0.1445, 0.1454, 0.1435], ["Co", "1a", 0.6472, 0.6464, 0.6451], ["Fe", "1a", 0.2916, 0.2913, 0.2899], ["Fe", "1a", 0.5017, 0.5, 0.4994], ["Fe", "1a", 0.7927, 0.7926, 0.7903], ["P", "1a", 0.0988, 0.6943, 0.3942], ["P", "1a", 0.1949, 0.5993, 0.8949], ["P", "1a", 0.3954, 0.0971, 0.6932], ["P", "1a", 0.6006, 0.8968, 0.1934], ["P", "1a", 0.6945, 0.3967, 0.0958], ["P", "1a", 0.8975, 0.1942, 0.5974], ["O", "1a", 0.0413, 0.6431, 0.8173], ["O", "1a", 0.0521, 0.2065, 0.3945], ["O", "1a", 0.0853, 0.8971, 0.2392], ["O", "1a", 0.1424, 0.5382, 0.3208], ["O", "1a", 0.1524, 0.754, 0.9704], ["O", "1a", 0.2059, 0.396, 0.0493], ["O", "1a", 0.2392, 0.0828, 0.8952], ["O", "1a", 0.2544, 0.6526, 0.4684], ["O", "1a", 0.3235, 0.1395, 0.5362], ["O", "1a", 0.3972, 0.0498, 0.2046], ["O", "1a", 0.3991, 0.5854, 0.7412], ["O", "1a", 0.4681, 0.2539, 0.6517], ["O", "1a", 0.5394, 0.3214, 0.1374], ["O", "1a", 0.5511, 0.8948, 0.7075], ["O", "1a", 0.5876, 0.7418, 0.3959], ["O", "1a", 0.6492, 0.8204, 0.038], ["O", "1a", 0.6497, 0.4702, 0.2523], ["O", "1a", 0.7075, 0.5522, 0.8935], ["O", "1a", 0.7428, 0.3975, 0.5833], ["O", "1a", 0.7556, 0.973, 0.1536], ["O", "1a", 0.8204, 0.0403, 0.6405], ["O", "1a", 0.8952, 0.708, 0.5486], ["O", "1a", 0.8979, 0.243, 0.0815], ["O", "1a", 0.9717, 0.1525, 0.7528]], "relaxed_in": "r²SCAN+U (U = 2.3 eV on Co and 2.5 eV on Fe)", "starting_structure": "a calculated one from the Alexandria database"}, "values": {"mean_charges_e": {"Co": 1.83, "Fe": 2.05, "P": 3.9, "O": -1.46}, "charges_of_unlike_sites_e": {"Co1": 1.87, "Co2": 1.81, "Co3": 1.81, "O1": -1.48, "O2": -1.45, "O3": -1.43, "O4": -1.49, "O5": -1.45, "O6": -1.45, "O7": -1.43, "O8": -1.48, "O9": -1.48, "O10": -1.46, "O11": -1.45, "O12": -1.48, "O13": -1.48, "O14": -1.45, "O15": -1.45, "O16": -1.49, "O17": -1.48, "O18": -1.45, "O19": -1.45, "O20": -1.43, "O21": -1.48, "O22": -1.45, "O23": -1.43, "O24": -1.45}, "mean_basin_volumes_Å3": {"Co": 8.4, "Fe": 7.5, "P": 2.8, "O": 14.8}}, "ground_state": {"method": "r²SCAN+U", "program": "our DFT code", "energy_above_hull_meV_per_atom": 68, "magnetic_order": "ferrimagnetic", "kind_of_order_is_decided_in_this_method": false}, "notes_on_the_results": {"notes": ["The remaining notes are on the crystal's structure and ground state.", "The crystal's structure is within 0.1 Å of space group R3.", "The crystal's relaxation began in space group R3 with 36 atoms in the primitive cell, and didn't keep that symmetry.", "The magnetic order is undecided, since the runs disagree on how the lowest states rank.", "Against the structure on which the magnetic orders were first compared, the lowest one's relaxation strains the crystal by up to 2.3% and shifts atoms by up to 0.09 Å."]}, "run_times": {"this_property": ["Our DFT code, r²SCAN+U single point with Bader charges (36 atoms, 6×6×6 k-mesh, spin-polarised): 20 min on 16 vCPUs (Intel Xeon)."]}}